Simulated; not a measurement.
{"formula": "Mg3AgIn4", "space_group": "C2/m", "property": "optical response and colour of a metal", "method": {"name": "r²SCAN", "program": "dft", "known_error": "In our tests on 21 metals, its reflectance near 633 nm missed the measured one by 4 percentage points in the median, but by 19 to 28 in copper, TiN and AuAl₂, and in an earlier test by 38 in VN."}, "notes": ["The spectrum is that of independent particles, without local fields or spin–orbit coupling. The free electrons' damping isn't calculated, but taken as 0.1 eV. The transitions between bands are smeared by 0.1 eV, and their lifetimes, which would smooth peaks and dips, are left out.", "A reflectance is a flat surface's at normal incidence, and the colour is that of its mirror reflection in daylight. They and ε are means over polarisations. The film is free-standing and has that mean ε, and the sunlight is AM1.5G. The sphere is far smaller than the wavelength, and a value for a range is a mean over photon energy.", "The lowest plasmon is taken as the first energy at which ε₁ rises through zero with an ε₂ under 2, or under 5 if that zero is sharp. The strongest peak of energy loss can lie far higher. Over 8 eV ε₁ often grazes zero, so the plasmon can be many eV wide, and another zero could have counted. Its energy hasn't been tested against measurement."], "caution": "The crystal's structure or ground state is in some doubt; see the notes after the results.", "structure": {"cell": {"a": 26.099, "b": 3.178, "c": 4.567, "beta": 91.74}, "sites": [["Mg", "2a", 0, 0, 0], ["Mg", "4i", 0.1507, 0, 0.7405], ["Ag", "2d", 0, 0.5, 0.5], ["In", "4i", 0.2819, 0, 0.7531], ["In", "4i", 0.4032, 0, 0.7698]], "relaxed_in": "r²SCAN", "starting_structure": "a calculated one from the Alexandria database"}, "values": {"unscreened_plasma_energy_of_free_electrons_eV": 7.05, "least_unscreened_plasma_energy_over_polarisations_eV": 6.42, "polarisation_of_plasmon_and_onset": "in the direction in which the crystal conducts best", "lowest_plasmon_eV": 10.7, "interband_onset_eV": null, "reflectance_percent": {"450 nm": 85, "550 nm": 85, "633 nm": 84, "650 nm": 84}, "permittivity_at_633_nm": {"ε1": -31, "ε2": 19}, "interband_ε2": {"0.5 eV": 138, "0.75 eV": 87, "1 eV": 56, "1.25 eV": 38, "1.5 eV": 34, "2 eV": 17, "3 eV": 5.4, "5 eV": 1.3}, "plasmonic_quality_−ε1/ε2_at_633_nm": 1.7, "colour_CIELAB": {"L*": 94, "a*": 0, "b*": 0, "C*": 1}, "sunlight_absorbed_by_an_opaque_piece_percent": 15, "daylight_through_a_10_nm_film_percent": 18, "width_of_hyperbolic_range_eV": 0.0, "absorption_of_a_small_sphere_in_water_um2_per_um3": {"400 to 700 nm": 6.4, "700 to 1350 nm": 1.7}, "mean_interband_ε2_from_800_to_2500_nm": 65}, "ground_state": {"method": "r²SCAN", "program": "dft", "energy_above_hull_meV_per_atom": 100, "magnetic_order": "none"}, "notes_on_the_results": {"notes": ["The free electrons' plasma energy is 7.05 eV (7.8 along b, 6.9 at 37° from c and 6.4 at 39° from a). The plasmon is given for light polarised in the direction in which the crystal conducts best. With the transitions between bands, the lowest plasmon lies at 10.70 eV, where that polarisation's ε₁ rises through zero and ε₂, with the free electrons' part, is 0.28.", "For light polarised in the direction in which the crystal conducts best, the ε₂ of the transitions between bands is already over 1 at 0.3 eV, the lowest energy that is looked at, so no onset is given. A clear window, in which it stays under 1 just above the plasmon, is looked for only where the plasmon lies under 5 eV.", "At 633 nm, by axis, ε is −37 + 15i along a, −30 + 14i along b and −26 + 27i along c. Depending on the polarisation, the reflectance runs from 78 to 89%, a contrast of 11 points.", "The absorption of a small sphere of it in water has no strong, clear peak between 0.5 and 5 eV, but rises to 232 μm² per μm³ by 5 eV. The sphere's plasmon needs ε₁ near −3.5 and a small ε₂.", "The remaining notes are on the crystal's structure and ground state.", "Started from a learned potential's guess instead, DFT relaxes the crystal into another form, with space group C2/m and 22.40 Å³ per atom, which is 46 meV per atom lower, and which the energy above the hull doesn't count."]}, "run_times": {"this_property": ["r²SCAN single point with independent-particle optics (8 atoms, 392 k-points, 107 bands, k·p interpolation between the k-points): 2.5 min on 4 vCPUs (Intel Xeon)."]}}